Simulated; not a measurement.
{"formula": "LiHgPd2F8", "space_group": "C2/m", "property": "orbital make-up of the electronic states", "method": {"name": "r²SCAN, with Löwdin's projections of the states", "program": "our DFT code", "known_error": "In our tests on 61 crystals, our DFT code and VASP agreed within 0.05 eV on a centre and 1 point on a share nine times in ten, but another choice of orbitals often changes a share by 10 to 60% of itself, and typically moves a centre by 0.1 eV, or by 0.3 for an early metal's d and 0.7 for a metal's p."}, "notes": ["Our DFT code projects the states on free atoms' orbitals, made orthogonal by Löwdin's method, and our own script averages over energy, so counts and shares are approximate.", "A shell's centre is the mean energy of the middle 80% of its filled states, over all its element's atoms, and its marks are the means around their 10% and 90% points. Its count includes its share of the bonds, so a formally empty shell has one too.", "What a shell has below the lowest energy that is counted, as in the 2s bands of N, O and F, is left out, so its count can be short.", "Energies are from the valence-band top, and states are counted down to −12 eV, or −17 for Hg 5d. A shell may have gaps between its marks, so its centre is a mean and needn't be a level. Weight in a distant band can pull a mark far out, and the centre too.", "The shares of the highest filled and the lowest empty state are means over any states that are degenerate with them. Those within 0.3 eV can differ, since a flatter band nearby can outweigh that state.", "The rest of the states lies in shells that aren't named, such as most elements' outer s, or in no orbital, as between the atoms. Most metals' empty p shells aren't projected on, so their neighbours' counts and shares take in part of that weight.", "These states are calculated without spin–orbit coupling, which would split Hg 5d.", "The remaining notes are on the crystal's structure and ground state.", "r²SCAN can choose the wrong magnetic order, or give one to a crystal that really has none."], "caution": "The crystal's structure or ground state is in some doubt; see the notes after the results.", "structure": {"cell": {"a": 6.908, "b": 6.549, "c": 7.109, "beta": 94.3}, "sites": [["Li", "2a", 0, 0, 0], ["Hg", "2c", 0, 0, 0.5], ["Pd", "4i", 0.4899, 0, 0.2347], ["F", "4i", 0.2973, 0, 0.0184], ["F", "4i", 0.3269, 0, 0.5346], ["F", "8j", 0.0071, 0.1998, 0.7702]], "relaxed_in": "r²SCAN", "starting_structure": "a calculated one from the Alexandria database"}, "values": {"filled_shells": {"Hg 5d": {"electrons_per_atom": 9.9, "centre_eV": -5.57, "lower_mark_eV": -7.1, "upper_mark_eV": -3.1}, "Pd 4d": {"electrons_per_atom": 8.1, "centre_eV": -2.47, "lower_mark_eV": -6.2, "upper_mark_eV": -0.8}, "F 2p": {"electrons_per_atom": 5.6, "centre_eV": -4.55, "lower_mark_eV": -6.6, "upper_mark_eV": -2.2}}, "shares_within_0.3_eV_of_the_valence_band_top_percent": {"Pd 4d": 73, "F 2p": 21, "the rest": 6}, "shares_within_0.3_eV_of_the_conduction_band_bottom_percent": {"Pd 4d": 69, "F 2p": 25, "the rest": 6}, "shares_of_the_highest_filled_state_percent": {"Pd 4d": 71, "F 2p": 23, "the rest": 6}, "shares_of_the_lowest_empty_state_percent": {"Pd 4d": 72, "F 2p": 21, "the rest": 7}}, "ground_state": {"method": "r²SCAN", "program": "our DFT code", "energy_above_hull_meV_per_atom": 60, "magnetic_order": "antiferromagnetic", "kind_of_order_is_decided_in_this_method": false}, "notes_on_the_results": {"notes": ["The remaining notes are on the crystal's structure and ground state.", "The magnetic order is undecided, since the lowest states are too close to rank with confidence.", "The gap depends on the order: in r²SCAN and on the same k-points, another state, with a net moment of 1.0 μB per formula unit, has a gap that is 0.07 eV narrower.", "Without a U, the gap in r²SCAN of a compound with moments on an open d shell can be several times too narrow."]}, "run_times": {"this_property": ["Our DFT code, r²SCAN single point with density of states (24 atoms, 72 k-points, 576-point k-mesh for the density of states, spin-polarised): 1.8 min on 16 vCPUs (Intel Xeon)."]}}